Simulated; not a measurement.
{"formula": "Sr5Ag2Ga2", "space_group": "Cmce", "property": "plasma frequency and Fermi velocity", "method": {"name": "r²SCAN", "program": "The DFT code and BoltzTraP2 26.3.1", "known_error": "In our tests on 28 metals, its plasma frequencies missed the measured ones by 13% in the median and were mostly too high, most of all in the magnets Fe and FeSn, at 1.7 and 2.6 times the measured."}, "notes": ["BoltzTraP2 interpolated the bands from 3084 irreducible k-points. The sums over the Fermi surface are at 300 K, without spin–orbit coupling. The plasma frequency is Drude's, unscreened. All electrons are taken to have one mean free path λ, which isn't calculated. Correlations that make electrons heavier are left out."], "values": {"plasma_frequency_eV": 1.84, "rms_fermi_velocity_1e5_m_per_s": 2.28, "resistivity_times_mean_free_path_1e-16_ohm_m2": 36.4, "lowest_plasma_frequency_eV": 1.65, "highest_plasma_frequency_eV": 2.04, "resistivity_times_mean_free_path_along_best_axis_1e-16_ohm_m2": 29.5, "resistivity_times_mean_free_path_along_worst_axis_1e-16_ohm_m2": 45.2}, "structure": {"cell": {"a": 16.869, "b": 8.318, "c": 8.583}, "sites": [["Sr", "4a", 0, 0, 0], ["Sr", "16g", 0.138, 0.1733, 0.328], ["Ag", "8d", 0.2033, 0, 0], ["Ga", "8f", 0, 0.105, 0.6079]], "relaxed_in": "r²SCAN", "starting_structure": "a calculated one from the Alexandria database"}, "ground_state": {"method": "r²SCAN", "program": "dft", "energy_above_hull_meV_per_atom": 65, "magnetic_order": "none"}, "notes_on_the_results": {"notes": ["The plasma frequency is 2.04 eV along a, 1.80 along c and 1.65 along b, with a root mean square of 1.84. On their own k-mesh, these sums have 0.83 states per eV and atom at the Fermi level.", "The resistivity times λ is 29.5 × 10⁻¹⁶ Ω m² along a, 37.8 along c and 45.2 along b, with a harmonic mean of 36.4."]}, "run_times": {"this_property": ["r²SCAN single point with band energies, 15 runs (18 atoms, 90 k-points): from 22 s (bands at 36 k-points) to 4.3 min (bands at 578 k-points) on 16 vCPUs, summing to 17 min.", "BoltzTraP2, band interpolation and Boltzmann transport, 6 runs (18 atoms, 12 bands): from 3 s (36 irreducible k-points) to 64 s (3,084 irreducible k-points) on 4 vCPUs (Intel Xeon), summing to 85 s.", "Together these used 4.8 vCPU-hours."]}}